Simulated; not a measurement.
{"step": "Al(N(CH3)2)Cl* → AlCl* + N(CH3)2*", "face": "RuAl(110)", "about": "Part of a network of reactions for the thermal atomic layer deposition of RuAl on itself. The slab was cut from the crystal at rev-vdW-DF2's lattice (a = 2.993 Å), and is 6.3 Å thick, with its lowest 50% of atoms held and Al and Ru outermost. In rev-vdW-DF2 its surface energy is 42% above that of the lowest face that was tried, (100), at chemical potentials midway between those of the film's equilibria with its two neighbouring solids. In rev-vdW-DF2's tests of this slab with Cl, CO and an adatom, a finer k-mesh than the energies' moved an energy of adsorption by up to 0.007 eV (0.4%), a wider cell (where the site was the same) by 0.01 eV (0.6%), and more held layers by 0.05 eV (2.7%), where the percentages are of those energies' mean size. The clean slab has no moment in rev-vdW-DF2, but r²SCAN+rVV10 has a magnetic state that is 1 meV an atom lower, which isn't used.", "method": "Plane-wave PAW DFT in our DFT code. rev-vdW-DF2 made the structures and vibrations, from starts that learned potentials proposed, and r²SCAN+rVV10, optB88-vdW and RPBE are single points on those structures. optB88-vdW is close kin to rev-vdW-DF2, so their agreement shows little, and RPBE has no dispersion, so it binds large fragments too weakly. A star marks what is adsorbed. Each fragment is alone in its cell on a clean face, where a film that grows is crowded and rough. Energies are electronic, with no zero-point energy unless they say so. The slab is Al32Ru32, with its lowest 32 atoms held, in a cell of 1.01 nm² by 22.5 Å, with a dipole correction. Its k-mesh is 2×2 shifted for structures and 3×3 for energies, which are extrapolated from a Gaussian smearing of 0.2 eV. Each energy had a search for lower electronic states. rev-vdW-DF2's also tested for a magnet, and the other methods have spin only where it found one. Wavenumbers are with the slab held still, so by the reduced mass the stretch of a bond to one of its atoms is too low, by up to about half where that atom is much the lighter. Reactants and products are each at their lowest found, and apart, from runs that aren't among those timed here. Atoms count as bonded within 1.22 times the sum of their covalent radii plus 0.1 Å, and hollows of different stacking aren't told apart.", "search": "The learned potential PET-MAD began 18 scans and 40 guesses with the bonds half made, and refined the lowest, which it also tried at 24 other places. Another learned potential climbed from 32 copies of the lowest tops. DFT tried 2 of the lowest paths, and a lower one may exist. Moves between sites and conformers are taken to be faster than the step. One calculator jumped between all these structures, which is the likely cause of any warning on its trajectory's energy.", "known_errors": ["Against 15 barriers of small molecules on Ru, Rh, Ir and NiAl, derived from measurements (three are those of functionals that match molecular beams, one of them RPBE), the mean absolute error was 0.41 eV (46% of the mean size) in rev-vdW-DF2, 0.50 (55%) in r²SCAN+rVV10, 0.35 (39%) in optB88-vdW and 0.16 (18%) in RPBE. On average rev-vdW-DF2 put the 7 from the gas 0.56 eV (77%) too low, the 5 splittings on the surface 0.29 eV (31%) too low and the 3 recombinations 0.28 eV (22%) too high. In rev-vdW-DF2, 29 differences between them of over 0.2 eV (0.87 on average) were 58% off, and 86% had the right sign. So rev-vdW-DF2 missed our pass mark (0.2 eV and 25%, with differences under 50% off and 85% right in sign). RPBE met it. Trends between faces are barely tested. No measured case had a halogen, a precursor or a large ligand, or was on Mo or a silicide.", "In all 26 whole reactions that were checked against tabulated enthalpies (of metal halides, carbonyls and RuO₄), all four methods put the way from the gaseous precursor to the film too far uphill, by a mean 1.6 to 1.9 eV a molecule (47% to 57% of the mean size). Their spread doesn't show this error, and how it's shared among the steps is unknown.", "A random 162 steps were searched again on PET-MAD alone, about three times as hard and from another seed. In rev-vdW-DF2 its top was over 0.1 eV lower (about 14% of a typical barrier) in 24, and that much higher in 11. Only 10 of the lower ones were converged saddles that lead to the products, and those were at most 0.5 eV lower.", "As a test of the program alone, VASP made r²SCAN+rVV10 single points on the same structures for 1099 steps of smaller fragments without spin. Its barriers differed from our DFT code's by a mean 0.004 eV (0.6% of their mean size), and by at most 0.03."], "outcome": "The top is a saddle that was converged on DFT's forces, with a negative curvature along its mode. DFT relaxations from its two sides gave the structures before and after it. Those could stop at 0.05 eV/Å, so either may be a shelf and no true minimum.", "top_above_the_reactants_eV": {"rev-vdW-DF2": 0.48, "r²SCAN+rVV10": 0.46, "optB88-vdW": 0.51, "RPBE": 0.67, "range": "0.21 eV, 40% of their mean size (0.05 eV without RPBE)"}, "reaction_energy_eV": {"rev-vdW-DF2": 0.28, "r²SCAN+rVV10": 0.29, "optB88-vdW": 0.33, "RPBE": 0.4, "range": "0.12 eV, 37% of their mean size (0.05 eV without RPBE)", "signs": "agree"}, "rates": {"about": "By transition-state theory, at kT/h over the highest in free energy of the top and the two sides, with no tunnelling, diffusion or count of equivalent paths. Where two fragments meet, a constant is per site, and is to be multiplied by both coverages. The adsorbate's atoms vibrate harmonically on a rigid slab, with imaginary modes and those under 50 cm⁻¹ raised to that, which understates the entropy of what is loosely bound.", "°C": [200, 300, 400], "forward": {"rev-vdW-DF2_zero_point_change_to_the_top_eV": -0.05, "rev-vdW-DF2_prefactor_over_the_top_at_300_°C_per_s": "1.4e+12", "log10_rate_constant_per_s": {"rev-vdW-DF2": [7.6, 8.4, 9.0], "r²SCAN+rVV10": [7.8, 8.6, 9.1], "optB88-vdW": [7.3, 8.2, 8.8], "RPBE": [5.6, 6.7, 7.6], "range": [2.2, 1.9, 1.5], "range_without_RPBE": [0.5, 0.4, 0.3]}}, "backward": {"rev-vdW-DF2_zero_point_change_to_the_top_eV": 0.0, "rev-vdW-DF2_prefactor_over_the_top_at_300_°C_per_s": "1.8e+12", "log10_rate_constant_per_s": {"rev-vdW-DF2": [10.1, 10.5, 10.8], "r²SCAN+rVV10": [10.5, 10.8, 11.0], "optB88-vdW": [10.4, 10.7, 10.9], "RPBE": [9.4, 9.9, 10.3], "range": [1.1, 0.9, 0.7], "range_without_RPBE": [0.4, 0.3, 0.2]}}}, "in_rev-vdW-DF2": {"apart": {"Al(N(CH3)2)Cl*": "Al to 2 Al and 2 Ru; N to 1 Ru", "AlCl*": "Al to 2 Al and 2 Ru", "N(CH3)2*": "H to 1 Ru; N to 1 Al and 1 Ru"}, "along_the_path": {"before": {"eV_against_the_top_on_the_structures_mesh": -0.28, "parting_Al1–N6_Å": 1.95, "bonded": "Al to 2 Al and 2 Ru; N to 1 Al"}, "top": {"eV_against_the_top_on_the_structures_mesh": 0.0, "parting_Al1–N6_Å": 2.3, "bonded": "Al to 2 Al and 2 Ru; N to 1 Al"}, "after": {"eV_against_the_top_on_the_structures_mesh": -0.29, "parting_Al1–N6_Å": 3.35, "bonded": "Al to 2 Al and 2 Ru; N to 1 Al and 1 Ru; H to 1 Ru"}}, "at_the_top": {"bonds_to_the_slab_Å": {"Al1–Ru(s)": [2.5, 2.51], "Al1–Al(s)": [2.56, 3.11], "N6–Al(s)": [2.09]}, "own_bonds_Å": {"Al1–N6": 2.3, "C2–N6": 1.49, "N6–C7": 1.48, "Al1–Cl11": 2.13}, "bader_charge_e": 0.32, "bader_charges_e": {"Al1": 1.84, "C2": 0.28, "N6": -1.32, "C7": 0.28, "Cl11": -0.81}, "work_function_eV": {"clean": 4.91, "with_it": 4.86}, "d_band_centre_of_the_bonded_atoms_when_clean_eV": -0.83, "largest_move_of_a_slab_atom_Å": 0.11, "wavenumbers_cm-1": "118i 49 76 104 141 159 191 201 222 257 283 316 376 460 535 855 988 1055 1071 1108 1164 1333 1384 1400 1420 1435 1449 2597 2896 2898 2955 2977 2980", "structure_Å": "Al1 0.00 0.00 1.89; C2 1.00 -2.61 2.87; H3 0.92 -2.17 3.88; H4 1.60 -3.53 2.93; H5 -0.02 -2.87 2.53; N6 1.62 -1.63 1.94; C7 2.89 -1.19 2.57; H8 2.70 -0.59 3.48; H9 3.46 -0.49 1.89; H10 3.53 -2.05 2.83; Cl11 -0.26 0.42 3.96; Al(s) -2.00 1.48 0.02; Al(s) 1.38 -0.97 -0.02; Ru(s) -1.27 -1.01 -0.02; Ru(s) 0.60 1.55 0.02"}}, "run_times": ["a search for a fragment's poses with the learned potential PET-MAD (75 atoms): 544 s on 16 vCPUs (AMD EPYC).", "a search for a step's saddles with the learned potential PET-MAD (75 atoms): 464 s on 16 vCPUs (AMD EPYC).", "rev-vdW-DF2 search for a saddle and its ends in our DFT code, with the learned potential PET-MAD choosing the steps (75 atoms): 651 s on 16 vCPUs (Intel Xeon).", "rev-vdW-DF2 relaxation of a slab in our DFT code (64 atoms): 22 s on 16 vCPUs (AMD EPYC).", "rev-vdW-DF2 single point on a slab in our DFT code, with a search for lower electronic states, 3 runs (64 to 75 atoms): 40 to 566 s each on 16 vCPUs (Intel Xeon).", "r²SCAN+rVV10 single point on a slab in our DFT code, with a search for lower electronic states, 2 runs (64 to 75 atoms): 60 to 90 s each on 16 vCPUs (AMD EPYC).", "optB88-vdW single point on a slab in our DFT code, with a search for lower electronic states, 2 runs (64 to 75 atoms): 33 to 61 s each on 16 vCPUs (AMD EPYC, Intel Xeon).", "RPBE single point on a slab in our DFT code, with a search for lower electronic states, 2 runs (64 to 75 atoms): 22 to 31 s each on 16 vCPUs (Intel Xeon).", "searches for saddles and their ends with a learned potential, and not DFT (75 atoms): 15 s on one shared H100.", "rev-vdW-DF2 force constants of an adsorbate by finite differences in our DFT code, 2 runs (75 atoms): 736 to 1,857 s each on 16 vCPUs (Intel Xeon)."]}